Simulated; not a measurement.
{"formula": "Ti6Co5Pt", "space_group": "Immm", "property": "magnetic ground state among collinear orders", "method": {"name": "r²SCAN", "program": "dft", "known_error": "On metals of V to Ni other than oxides and halides in our tests, it told rightly whether a magnet has a net moment or is an antiferromagnet in 82 of 96, made strong magnets' net moments 14% too large on average, and gave moments to 13 of 22 that have no magnetic order. Its competing phases and elements may have used any of our builds. Put on one zero, their energies agreed within 0.13 meV per atom in nine of ten, but about one magnetic run in fifty ended in another state."}, "notes": ["The moments are spins alone, and a site's is that within a sphere whose radius is about 0.4 of its atom's shortest bond.", "A label such as Ti1 counts that element's sites, in the structure's order.", "The values with spin–orbit coupling rest on a further run, with no atom moved and the spins started along c. All the others leave it out.", "The polarisation is averaged over about 0.1 eV.", "Moments that are too large can reverse the polarisation's sign, as they do in iron.", "r²SCAN puts the magnetic metals Cr, Fe and Co too low in energy beside many of their compounds, so one that has been made can seem unstable, most of all where that element is among its competing phases.", "In our tests r²SCAN made most magnetic metals' net moments too large, a few by over half. A weak moment can be several times too large, and even a large one may not be real."], "caution": "Some of these results are doubtful; see the notes after them.", "values": {"magnetic_order": "ferromagnetic", "kind_of_order_is_decided_in_this_method": true, "net_moment_μB_per_formula_unit": 6.04, "magnetisation_T": 0.42, "site_moments_μB": {"Ti1": -0.1, "Ti2": -0.12, "Co1": 1.53, "Co2": 1.5, "Co3": 1.52, "Pt": 0.14}, "spin_polarisation_at_fermi_level_percent": 63, "with_spin_orbit": {"sizes_of_spin_moments_μB": {"Co": 1.51}, "net_spin_moment_μB_per_formula_unit": 6.06}, "without_it_on_the_same_k_points": {"sizes_of_spin_moments_μB": {"Co": 1.51}, "net_spin_moment_μB_per_formula_unit": 6.03}, "list_of_orders": [{"order": "parallel spins", "energy_meV_per_magnetic_atom": 0}, {"order": "spins opposed in none of the Co1–Co2 pairs at 3.01 Å, 1/4 of the Co2–Co3 pairs at 3.04 Å and none of the Co3–Co3 pairs at 4.23 Å", "energy_meV_per_magnetic_atom": 24}, {"order": "spins opposed in none of the Co1–Co2 pairs at 3.01 Å, 1/4 of the Co2–Co3 pairs at 3.04 Å and all of the Co3–Co3 pairs at 4.23 Å", "energy_meV_per_magnetic_atom": 26}, {"order": "spins opposed in all of the Co1–Co2 pairs at 3.01 Å, none of the Co2–Co3 pairs at 3.04 Å and none of the Co3–Co3 pairs at 4.23 Å", "energy_meV_per_magnetic_atom": 40}]}, "structure": {"cell": {"a": 4.27, "b": 6.058, "c": 12.805}, "sites": [["Ti", "4g", 0, 0.2387, 0], ["Ti", "8l", 0, 0.2556, 0.3288], ["Co", "2b", 0, 0.5, 0.5], ["Co", "4i", 0, 0, 0.1656], ["Co", "4j", 0.5, 0, 0.335], ["Pt", "2c", 0.5, 0.5, 0]], "relaxed_in": "r²SCAN", "starting_structure": "a calculated one from the Alexandria database"}, "ground_state": {"method": "r²SCAN", "program": "dft", "energy_above_hull_meV_per_atom": 13}, "notes_on_the_results": {"notes": ["By their coarse meshes of k-points, the list's energies can be several meV off.", "This is the lowest state found from 24 collinear starts. The list's distances and energies, per Co, are from rougher runs with fewer k-points, on the structure relaxed from parallel spins. With the two compared states relaxed and with the full k-points, the best other state of short period (spins opposed in none of the Co1–Co2 pairs at 3.01 Å, 1/4 of Co2–Co3 at 3.04 Å and all of Co3–Co3 at 4.23 Å) lies 21 meV per Co higher. An order that turns over less often, as with two layers up and two down, or unevenly, as with one spin in four, lies closer to parallel spins, at +17.3 meV per Co with the full k-points, but isn't counted as the best other state. The list leaves out further states, from +54 up."]}}